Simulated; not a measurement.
{"formula": "V4Al2CN", "space_group": "P-3m1", "property": "optical response and colour of a metal", "method": {"name": "r²SCAN", "program": "dft", "known_error": "In our tests on 21 metals, its reflectance near 633 nm missed the measured one by 4 percentage points in the median, but by 19 to 28 in copper, TiN and AuAl₂, and in an earlier test by 38 in VN."}, "notes": ["The spectrum is that of independent particles, without local fields or spin–orbit coupling. The free electrons' damping isn't calculated, but taken as 0.1 eV. The transitions between bands are smeared by 0.1 eV, and their lifetimes, which would smooth peaks and dips, are left out.", "A reflectance is a flat surface's at normal incidence, and the colour is that of its mirror reflection in daylight. They and ε are means over polarisations. The film is free-standing and has that mean ε, and the sunlight is AM1.5G. The sphere is far smaller than the wavelength, and a value for a range is a mean over photon energy. The dip is the lowest clear local minimum from 390 to 750 nm, and its place is only rough.", "The lowest plasmon is taken as the first energy at which ε₁ rises through zero with an ε₂ under 2, or under 5 if that zero is sharp. The strongest peak of energy loss can lie far higher. Over 8 eV ε₁ often grazes zero, so the plasmon can be many eV wide, and another zero could have counted. Its energy hasn't been tested against measurement."], "values": {"unscreened_plasma_energy_of_free_electrons_eV": 3.9, "least_unscreened_plasma_energy_over_polarisations_eV": 1.8, "polarisation_of_plasmon_and_onset": "across c", "lowest_plasmon_eV": 18.27, "interband_onset_eV": null, "reflectance_percent": {"450 nm": 49, "550 nm": 47, "633 nm": 40, "650 nm": 39}, "permittivity_at_633_nm": {"ε1": 8.8, "ε2": 12}, "dip_in_reflectance": {"wavelength_nm": 650, "reflectance_percent": 39}, "interband_ε2": {"0.5 eV": 49, "0.75 eV": 29, "1 eV": 25, "1.25 eV": 22, "1.5 eV": 18, "2 eV": 13, "3 eV": 16, "5 eV": 12}, "colour_CIELAB": {"L*": 74, "a*": -5, "b*": -3, "C*": 6}, "sunlight_absorbed_by_an_opaque_piece_percent": 47, "daylight_through_a_10_nm_film_percent": 25, "width_of_hyperbolic_range_eV": 0.0, "absorption_of_a_small_sphere_in_water_um2_per_um3": {"400 to 700 nm": 11, "700 to 1350 nm": 6.9}, "mean_interband_ε2_from_800_to_2500_nm": 27}, "structure": {"cell": {"a": 2.867, "c": 13.101}, "sites": [["V", "2d", "1/3", "2/3", 0.0865], ["V", "2d", "1/3", "2/3", 0.415], ["Al", "2d", "1/3", "2/3", 0.7488], ["C", "1a", 0, 0, 0], ["N", "1b", 0, 0, 0.5]], "relaxed_in": "r²SCAN", "starting_structure": "a calculated one, made by putting other elements into a structure from the Materials Project or the Crystallography Open Database and relaxing it with the learned potential PET-OMat"}, "ground_state": {"method": "r²SCAN", "program": "dft", "energy_above_hull_meV_per_atom": 20, "magnetic_order": "none"}, "notes_on_the_results": {"notes": ["The free electrons' plasma energy is 3.90 eV (4.6 across c and 1.8 along c). The plasmon is given for light polarised across c, where the crystal conducts best. That polarisation's ε₁ first rises through zero at 1.69 eV, but with an ε₂ of 12 that is too damped to count as a plasmon. The lowest zero that is sharp, or has little loss, is the plasmon at 18.27 eV.", "Up to 8 eV, the mean ε₂ of the transitions between bands has local peaks of 20 at 2.5 eV and 15 at 5.2 eV. For light polarised across c, the ε₂ of the transitions between bands is already over 1 at 0.3 eV, the lowest energy that is looked at, so no onset is given. A clear window, in which it stays under 1 just above the plasmon, is looked for only where the plasmon lies under 5 eV.", "At 633 nm, depending on the polarisation, it reflects 37% across c and 45% along c, a contrast of 9 points by the unrounded values.", "Between 0.5 and 5 eV, a small sphere of it in water absorbs with its most prominent peak at 4.68 eV, where its cross-section for each volume is 40 μm² per μm³ and ε is 0.30 + 10i for the polarisation that absorbs most. The sphere's plasmon needs ε₁ near −3.5 and a small ε₂.", "From 0.55 eV to 1.68 eV, ε₁ is negative for one polarisation and positive for another, and that is the widest of several such stretches. But to count as hyperbolic it has to be larger in size than ε₂ in both, and no such range is 0.05 eV wide. Within that stretch it comes nearest at 0.89 eV, where ε is −17 + 28i across c and 16 + 25i along c."]}, "run_times": {"this_property": ["r²SCAN single point with independent-particle optics (8 atoms, 900 k-points, 86 bands, k·p interpolation between the k-points): 47 s on 4 vCPUs (AMD EPYC)."]}}